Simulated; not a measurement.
{"formula": "Tl2OsCl6", "space_group": "I4/mmm", "property": "Bader charges", "method": {"name": "r²SCAN+rVV10, with Bader's analysis of the density", "program": "our DFT code", "known_error": "In our tests on over 100 crystals, our DFT code's and VASP's mean charges of an element differed by 0.01 e in the median, and by about 0.3 e at most, in perchlorates, where our DFT code's match a calculation with all the electrons."}, "notes": ["A Bader charge is not an oxidation state: in a salt it's usually smaller, and in an alloy it also counts how the atoms share the space.", "Our own script averages the atoms' charges, and gives any maximum of the density on a bond between two like atoms of a non-metal or metalloid to those atoms.", "The values leave out spin–orbit coupling.", "The remaining notes are on the crystal's structure and ground state.", "Without a U, the gap in r²SCAN+rVV10 of a compound with moments on an open d shell can be several times too narrow.", "With spin–orbit coupling a gap in r²SCAN+rVV10 is usually too narrow, so it needn't be nearer the real one than the gap without.", "The magnetic orders were compared without spin–orbit coupling, which is strong on Os, and can change which is lowest.", "r²SCAN+rVV10 can choose the wrong magnetic order, or give one to a crystal that really has none."], "caution": "The crystal's structure or ground state is in some doubt; see the notes after the results.", "values": {"mean_charges_e": {"Tl": 0.8, "Os": 1.51, "Cl": -0.52}, "mean_basin_volumes_Å3": {"Tl": 28.9, "Os": 13.4, "Cl": 26.0}}, "structure": {"cell": {"a": 7.013, "c": 9.247}, "sites": [["Tl", "4d", 0, 0.5, 0.25], ["Os", "2a", 0, 0, 0], ["Cl", "4e", 0, 0, 0.2488], ["Cl", "8h", 0.2369, 0.2369, 0]], "relaxed_in": "r²SCAN+rVV10", "starting_structure": "a calculated one, made by putting other elements into a structure from the Materials Project or the Crystallography Open Database and relaxing it with the learned potential PET-OMat"}, "ground_state": {"method": "r²SCAN+rVV10", "program": "our DFT code", "energy_above_hull_meV_per_atom": 0, "magnetic_order": "antiferromagnetic", "kind_of_order_is_decided_in_this_method": false}, "notes_on_the_results": {"notes": ["The remaining notes are on the crystal's structure and ground state.", "The crystal's relaxation began in space group Fm-3m with 9 atoms in the primitive cell, and didn't keep that symmetry.", "The magnetic order is undecided, since the states that were compared may fill their orbitals differently.", "Against the structure on which the magnetic orders were first compared, the lowest one's relaxation strains the crystal by up to 4.3% and shifts atoms by up to 0.08 Å."]}, "run_times": {"this_property": ["Our DFT code, r²SCAN+rVV10 single point with Bader charges (18 atoms, 96 k-points, spin-polarised): 19 s on 16 vCPUs (AMD EPYC)."]}}